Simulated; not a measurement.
{"formula": "ErCoC", "space_group": "P4_2/mmc", "property": "altermagnetism and spin splitting", "method": {"name": "r²SCAN", "program": "our DFT code", "known_error": "Its classing of a given order agreed with a second analysis for all 137 antiferromagnets in our tests, so it is as sure as the calculated order and structure."}, "notes": ["In the calculated order, spins are opposed in half of the Co–Co pairs at 3.39 Å and in half at 3.61 Å. The real crystal's pattern can be another.", "The class leaves out the moments of the 4f electrons that are held in the core, and so holds only while those have no order of their own.", "The remaining notes are on the crystal's structure and ground state.", "Er is calculated as trivalent, with its 4f electrons held in the core, so their moment and levels are left out. Its PAW file is pslibrary's, regenerated with an added f projector that was set by agreement with VASP.", "r²SCAN can give a metal moments that are too large, or that the real one lacks, and can choose the wrong order."], "values": {"is_altermagnet_without_4f_moments": false, "largest_spin_moment_within_a_sphere_without_4f_moments_μB": 1.31, "best_other_order_less_best_altermagnet_meV_per_magnetic_atom": -136}, "structure": {"cell": {"a": 3.612, "c": 6.781}, "sites": [["Er", "2e", 0, 0, 0.25], ["Co", "2b", 0.5, 0.5, 0], ["C", "2c", 0, 0.5, 0]], "relaxed_in": "r²SCAN", "starting_structure": "a calculated one from the Materials Project"}, "ground_state": {"method": "r²SCAN", "program": "our DFT code", "energy_above_hull_meV_per_atom": 0, "magnetic_order_without_4f_moments": "antiferromagnetic"}, "notes_on_the_results": {"notes": ["It isn't an altermagnet, since a translation takes one spin's atoms to the other's, which makes the two spins' bands the same at every k-point. Of the orders that were searched, the best altermagnet lies 136 meV per Co higher. That compares the best order of each sort on the structure and k-points of the search's rougher runs, and so leaves out what each gains by relaxing."]}}